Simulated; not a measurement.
{"formula": "GdNi12B6", "space_group": "R-3m", "property": "magnetic moments under pressure", "method": {"name": "r²SCAN, from cells of slightly less and more volume with the shape and atoms relaxed, at 0 K", "program": "dft", "known_error": "In our tests of r²SCAN on three strongly magnetic metals, the net moment's fall with pressure was within 12% of the measured one in two of them, but three times too small in YFe₂, and in 29 crystals whose d ln m/d ln V was 1 or more, another meta-GGA found no magnetic order in half, and typically differed by a factor of two in the rest."}, "notes": ["The remaining notes are on the crystal's structure and ground state.", "r²SCAN can choose the wrong magnetic order in a metal."], "caution": "The crystal's structure or ground state is in some doubt; see the notes after the results.", "values": {"log_moment_slope_with_log_volume": -0.01, "hydrostatic_bulk_modulus_GPa": 212}, "structure": {"cell": {"a": 9.431, "c": 7.324}, "sites": [["Gd", "3a", 0, 0, 0], ["Ni", "18g", 0.3692, 0, 0.5], ["Ni", "18h", 0.0891, 0.9109, 0.3657], ["B", "18h", 0.1447, 0.8553, 0.621]], "relaxed_in": "r²SCAN", "starting_structure": "a calculated one from the Materials Project"}, "ground_state": {"method": "r²SCAN", "program": "dft", "energy_above_hull_meV_per_atom": 0, "magnetic_order": "antiferromagnetic", "kind_of_order_is_decided_in_this_method": false}, "notes_on_the_results": {"notes": ["With 2% less and more volume (steps of 0.02 in ln V), and the shape and atoms relaxed, in the same magnetic order, the pressure changes by +4.44 and −4.03 GPa, which is a bulk modulus of 212 GPa. Each 1% of volume changes a by 0.33% and c by 0.34%.", "The integral of the spin density's size, which is 0.39 μB per atom, changes by +0.02% when squeezed and by −0.02% when stretched, so d ln m/d ln V is −0.01.", "The remaining notes are on the crystal's structure and ground state.", "The magnetic order is undecided, since the lowest states are too close to rank with confidence."]}, "run_times": {"this_property": ["r²SCAN relaxation in a fixed cell, 5 runs (38 atoms, 7×7×7 k-mesh, spin-polarised): from 58 s (3 steps) to 1.8 min (4 steps) on 16 vCPUs, summing to 7.4 min."]}}